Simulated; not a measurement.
{"material": "amorphous Ta₀.₈Al₀.₂O₂.₃ on SiGe₃", "family": "amorphous insulators on silicon, germanium and other cubic channels", "design": {"channel": "SiGe3", "host": "Ta", "guest": "Al", "share": 0.2, "nitrogen": 0}, "what": "one periodic stack of amorphous Ta₀.₈Al₀.₂O₂.₃ and SiGe₃(001), with two interfaces", "formula": "Al7Ta29Ge64O99Si24", "method": "A stack is periodic, with two abrupt interfaces on SiGe₃(001), and has no native oxide, interlayer, hydrogen or fixed charge. The insulator has just enough extra anions to take the electrons of the faces' cut bonds. The channel is an unstrained, ordered cell of eight atoms, and not a random alloy. The insulator was melted and quenched between the faces by the learned potential PET-MAD, with every mass set to 25 u, under restraints that keep the channel whole, its back bonds free of anions, the anions apart and the film unpolarised. Then r²SCAN relaxed it for up to about eight steps at one k-point, with the channel's inner planes held, and lined up the two sides by the potentials at their atoms. The insulator's edges are medians over 6 cells of the glass alone, which PET-MAD quenched and r²SCAN relaxed. They are from PBE0 with 1/ε∞ of exact exchange, in one snapshot of PET-MAD's zero-point and 300 K vibrations. The channel's edges are HSE06's at r²SCAN's lattice, with the valence edge raised as spin–orbit coupling raises r²SCAN's. The code is our DFT code, but for the channel's lattice and spin–orbit shift and the glass's ε∞, which are VASP's.", "check_against_measurements": {"summary": "This method failed its check, against internal photoemission from one group on 12 channels and photoemission from seven groups on silicon. Between channels, a change in the insulator's conduction edge over the channel's valence edge was 0.68 eV off (root mean square), where 0.5 was allowed and predicting no change gives 0.70. A change of insulator was 0.69 eV off for electrons, against 0.64, and 0.87 for holes, against 0.92. Without silica, both were about twice as far off as predicting no change. Against internal photoemission, the conduction edges of insulators other than silica lay 0.5 eV too low on silicon, on average, and 0.5 eV too high on germanium. Barriers for holes were 0.7 eV too high on average, and Al₂O₃'s and HfO₂'s on silicon 0.9 to 2.3 eV too high. Nine of the alloy channels weren't compared, SiGe among them. The channel's gap, which the barrier for electrons subtracts, is unchecked, as are the density, the permittivity and the bonds.", "properties": {}}, "caveats": ["The potential feels no long-range field, and it sets where the ions near the interface end up, and so the interface's dipole. Melting eight pairs again in r²SCAN moved their mean barriers by up to 0.7 eV, and the standard errors leave that out.", "A stack has a gap if r²SCAN gives it over 0.3 eV at its one k-point. The others are averaged in, and the mean is unsound if they are the majority.", "By our own rule, a cell is partly crystallised if its cations' strongest Bragg peak is over half a perfect crystal's. Glassy ones have 0.15 to 0.4 of it, and some lie between.", "The hybrid's gaps of these glasses can miss those of real films by about 2 eV either way. Silica's is 9.9 eV against a measured 8.9 (Afanas'ev and Stesmans, 2000)."], "this_stack": {"electron_barrier_ev": 1.556, "hole_barrier_ev": 3.292, "r2scan_gap_at_one_k_point_ev": 1.04}, "mean_of_all_stacks": {"electron_barrier_ev": 1.413, "hole_barrier_ev": 3.435, "percent_with_a_gap": 100.0}, "partly_crystallised": false, "strongest_bragg_peak_of_the_cations": 0.224, "mean_atom_of_the_channel_faces": {"bonds_to_insulator_anions": 2.062, "bonds_to_insulator_cations": 0.062, "bonds_along_the_face": 0.0, "share_with_under_four_bonds": 0.0}, "largest_force_left_ev_angstrom": 0.213, "quench_ps": 13.8, "structure_from_learned_potential": {"lattice_angstrom": [[11.229, 0.0, 0.0], [0.0, 11.229, 0.0], [0.0, 0.0, 32.451]], "sites_fractional": [["Ge", 0.988, 0.9957, 0.4365], ["Ge", 0.2436, 0.3027, 0.4401], ["Ge", 0.982, 0.5036, 0.4279], ["Ge", 0.2639, 0.769, 0.4366], ["Ge", 0.4763, 0.0032, 0.4224], ["Ge", 0.7819, 0.2835, 0.4346], ["Ge", 0.4801, 0.4724, 0.4311], ["Ge", 0.7627, 0.7946, 0.4381], ["Ge", 0.3511, 0.1463, 0.3865], ["Ge", 0.3714, 0.6254, 0.3914], ["Ge", 0.8749, 0.13, 0.3911], ["Ge", 0.8562, 0.638, 0.3905], ["Si", 0.1241, 0.3908, 0.3868], ["Si", 0.1298, 0.8856, 0.392], ["Si", 0.632, 0.3772, 0.3895], ["Si", 0.6281, 0.8881, 0.3884], ["Si", 0.2489, 0.0012, 0.346], ["Si", 0.2521, 0.5045, 0.3458], ["Si", 0.7531, 0.0052, 0.3465], ["Si", 0.747, 0.5032, 0.3467], ["Ge", 0.0044, 0.2522, 0.3474], ["Ge", 0.0017, 0.7553, 0.3495], ["Ge", 0.5043, 0.2506, 0.3469], ["Ge", 0.5046, 0.7517, 0.3483], ["Ge", 0.1264, 0.1236, 0.3028], ["Ge", 0.3736, 0.3764, 0.3028], ["Ge", 0.1264, 0.6236, 0.3028], ["Ge", 0.3736, 0.8764, 0.3028], ["Ge", 0.6264, 0.1236, 0.3028], ["Ge", 0.8736, 0.3764, 0.3028], ["Ge", 0.6264, 0.6236, 0.3028], ["Ge", 0.8736, 0.8764, 0.3028], ["Ge", 0.0014, 0.9986, 0.2586], ["Ge", 0.2486, 0.2514, 0.2586], ["Ge", 0.0014, 0.4986, 0.2586], ["Ge", 0.2486, 0.7514, 0.2586], ["Ge", 0.5014, 0.9986, 0.2586], ["Ge", 0.7486, 0.2514, 0.2586], ["Ge", 0.5014, 0.4986, 0.2586], ["Ge", 0.7486, 0.7514, 0.2586], ["Ge", 0.3736, 0.1236, 0.2153], ["Ge", 0.3736, 0.6236, 0.2153], ["Ge", 0.8736, 0.1236, 0.2153], ["Ge", 0.8736, 0.6236, 0.2153], ["Si", 0.1264, 0.3764, 0.2153], ["Si", 0.1264, 0.8764, 0.2153], ["Si", 0.6264, 0.3764, 0.2153], ["Si", 0.6264, 0.8764, 0.2153], ["Si", 0.2486, 0.9986, 0.173], ["Si", 0.2486, 0.4986, 0.173], ["Si", 0.7486, 0.9986, 0.173], ["Si", 0.7486, 0.4986, 0.173], ["Ge", 0.0014, 0.2514, 0.173], ["Ge", 0.0014, 0.7514, 0.173], ["Ge", 0.5014, 0.2514, 0.173], ["Ge", 0.5014, 0.7514, 0.173], ["Ge", 0.1264, 0.1236, 0.1298], ["Ge", 0.3736, 0.3764, 0.1298], ["Ge", 0.1264, 0.6236, 0.1298], ["Ge", 0.3736, 0.8764, 0.1298], ["Ge", 0.6264, 0.1236, 0.1298], ["Ge", 0.8736, 0.3764, 0.1298], ["Ge", 0.6264, 0.6236, 0.1298], ["Ge", 0.8736, 0.8764, 0.1298], ["Ge", 0.0037, 0.9979, 0.0863], ["Ge", 0.2465, 0.2532, 0.0862], ["Ge", 0.9974, 0.5048, 0.0866], ["Ge", 0.2564, 0.7392, 0.0848], ["Ge", 0.4968, 0.007, 0.0858], ["Ge", 0.747, 0.2468, 0.084], ["Ge", 0.5008, 0.4983, 0.0817], ["Ge", 0.7425, 0.7521, 0.0872], ["Ge", 0.3595, 0.1206, 0.0419], ["Ge", 0.372, 0.6165, 0.0338], ["Ge", 0.8777, 0.1191, 0.0422], ["Ge", 0.8526, 0.6134, 0.0451], ["Si", 0.1325, 0.3899, 0.0461], ["Si", 0.1243, 0.8623, 0.0472], ["Si", 0.6181, 0.3636, 0.0387], ["Si", 0.6263, 0.8842, 0.0461], ["Si", 0.256, 0.9658, 0.0056], ["Si", 0.2536, 0.472, 0.9919], ["Si", 0.774, 0.9699, 0.0039], ["Si", 0.7655, 0.4626, 0.0006], ["Ge", 0.9958, 0.2741, 0.0077], ["Ge", 0.9707, 0.7572, 0.009], ["Ge", 0.4616, 0.26, 0.9949], ["Ge", 0.488, 0.7853, 0.0002], ["O", 0.7097, 0.0214, 0.9631], ["O", 0.8953, 0.8733, 0.4497], ["O", 0.0751, 0.9887, 0.8896], ["O", 0.8691, 0.8679, 0.9912], ["O", 0.5237, 0.5285, 0.4808], ["O", 0.7142, 0.5028, 0.956], ["O", 0.0048, 0.6799, 0.9629], ["O", 0.734, 0.1906, 0.6542], ["O", 0.9477, 0.8846, 0.8275], ["O", 0.4872, 0.9836, 0.6652], ["O", 0.88, 0.3774, 0.9949], ["O", 0.1208, 0.5238, 0.5479], ["Ta", 0.0974, 0.6117, 0.7622], ["O", 0.5491, 0.3085, 0.7022], ["O", 0.8252, 0.6653, 0.7077], ["O", 0.3422, 0.1847, 0.6694], ["O", 0.1318, 0.776, 0.5592], ["Ta", 0.0994, 0.8815, 0.6901], ["O", 0.1672, 0.0195, 0.9709], ["O", 0.92, 0.2279, 0.7213], ["Ta", 0.1838, 0.0996, 0.5134], ["O", 0.8103, 0.9934, 0.5277], ["O", 0.3793, 0.4196, 0.6529], ["Ta", 0.866, 0.0714, 0.738], ["O", 0.9339, 0.0977, 0.7886], ["O", 0.5187, 0.7454, 0.8679], ["O", 0.0481, 0.2356, 0.5374], ["Ta", 0.3809, 0.714, 0.6478], ["Ta", 0.9806, 0.3608, 0.8562], ["Ta", 0.7722, 0.1116, 0.9153], ["O", 0.9104, 0.0568, 0.6023], ["Ta", 0.3289, 0.0219, 0.6611], ["Ta", 0.5919, 0.862, 0.9006], ["O", 0.3938, 0.3497, 0.4488], ["O", 0.0698, 0.8603, 0.6355], ["Al", 0.2439, 0.4736, 0.8421], ["O", 0.2139, 0.1555, 0.4588], ["O", 0.4026, 0.458, 0.7413], ["O", 0.3327, 0.2229, 0.7557], ["O", 0.9615, 0.6705, 0.8814], ["O", 0.4856, 0.1881, 0.9461], ["Ta", 0.7177, 0.7808, 0.7321], ["O", 0.4252, 0.9375, 0.9062], ["O", 0.7691, 0.7153, 0.794], ["O", 0.1831, 0.3789, 0.4848], ["O", 0.2833, 0.6794, 0.7573], ["O", 0.3582, 0.5509, 0.8661], ["O", 0.9927, 0.35, 0.8005], ["Ta", 0.3754, 0.3274, 0.7019], ["O", 0.2156, 0.7242, 0.4853], ["O", 0.5146, 0.0455, 0.4726], ["O", 0.2859, 0.9725, 0.5167], ["Ta", 0.7121, 0.2806, 0.7039], ["O", 0.0859, 0.0176, 0.5581], ["O", 0.8927, 0.389, 0.4492], ["Ta", 0.6861, 0.882, 0.5394], ["Ta", 0.4327, 0.6189, 0.7494], ["O", 0.3907, 0.8688, 0.4496], ["O", 0.1086, 0.4763, 0.872], ["O", 0.2747, 0.6091, 0.623], ["O", 0.7949, 0.4467, 0.5415], ["O", 0.2867, 0.8279, 0.673], ["O", 0.8392, 0.5841, 0.6201], ["Ta", 0.9315, 0.0991, 0.5477], ["O", 0.5786, 0.326, 0.5384], ["Ta", 0.4282, 0.0995, 0.9], ["O", 0.001, 0.6681, 0.802], ["Ta", 0.5218, 0.5772, 0.8568], ["O", 0.7642, 0.3721, 0.7511], ["O", 0.2682, 0.3208, 0.8375], ["O", 0.8142, 0.3683, 0.855], ["O", 0.5016, 0.786, 0.6191], ["O", 0.7065, 0.5866, 0.8705], ["O", 0.0373, 0.2151, 0.8747], ["O", 0.5598, 0.4262, 0.8863], ["Ta", 0.9002, 0.5478, 0.6745], ["O", 0.2048, 0.0086, 0.7032], ["O", 0.0198, 0.052, 0.4871], ["O", 0.2695, 0.9805, 0.6099], ["Ta", 0.0831, 0.6614, 0.5204], ["O", 0.2769, 0.2136, 0.5407], ["Al", 0.1426, 0.9031, 0.5893], ["Ta", 0.5035, 0.469, 0.5348], ["O", 0.4245, 0.1277, 0.8411], ["O", 0.921, 0.452, 0.9151], ["O", 0.6795, 0.8416, 0.6805], ["O", 0.8191, 0.4092, 0.676], ["O", 0.166, 0.3518, 0.6043], ["O", 0.0598, 0.5403, 0.6564], ["O", 0.1772, 0.5195, 0.9529], ["Ta", 0.101, 0.1154, 0.9285], ["O", 0.7097, 0.1333, 0.7341], ["O", 0.0835, 0.2559, 0.9623], ["O", 0.3459, 0.4427, 0.5495], ["O", 0.671, 0.984, 0.6], ["O", 0.9635, 0.9706, 0.7038], ["O", 0.7927, 0.2052, 0.5658], ["Ta", 0.786, 0.5964, 0.5663], ["O", 0.6025, 0.567, 0.5658], ["O", 0.5748, 0.7905, 0.9524], ["O", 0.7828, 0.9196, 0.7534], ["O", 0.9248, 0.1015, 0.9405], ["Al", 0.4275, 0.9408, 0.4992], ["Al", 0.9192, 0.3619, 0.7516], ["Ta", 0.2936, 0.1844, 0.8087], ["O", 0.3645, 0.8835, 0.9888], ["O", 0.5634, 0.7383, 0.7496], ["Al", 0.597, 0.9003, 0.639], ["O", 0.848, 0.0834, 0.8644], ["O", 0.1596, 0.0866, 0.8153], ["O", 0.7262, 0.7612, 0.5743], ["Al", 0.7332, 0.3065, 0.5304], ["O", 0.2048, 0.3832, 0.6972], ["O", 0.5152, 0.5658, 0.8015], ["Ta", 0.8588, 0.7467, 0.8389], ["Ta", 0.1837, 0.3604, 0.5424], ["O", 0.1883, 0.51, 0.7944], ["O", 0.0823, 0.7405, 0.7208], ["O", 0.5213, 0.8896, 0.5371], ["Ta", 0.2094, 0.4569, 0.6447], ["O", 0.0314, 0.5915, 0.4685], ["O", 0.617, 0.0376, 0.8919], ["O", 0.746, 0.8275, 0.8779], ["O", 0.4537, 0.6341, 0.6901], ["O", 0.7028, 0.7923, 0.4891], ["Al", 0.7628, 0.1113, 0.6105], ["Ta", 0.0338, 0.5713, 0.9203], ["Ta", 0.9991, 0.0397, 0.84], ["O", 0.7494, 0.2334, 0.4838], ["O", 0.7286, 0.2677, 0.9216], ["Ta", 0.7223, 0.44, 0.8999], ["O", 0.9156, 0.6642, 0.5376], ["O", 0.2678, 0.1397, 0.9081], ["O", 0.9896, 0.4996, 0.734], ["O", 0.3559, 0.3748, 0.9807]]}, "structure_after_r2scan": {"lattice_angstrom": [[11.229, 0.0, 0.0], [0.0, 11.229, 0.0], [0.0, 0.0, 32.451]], "sites_fractional": [["Ge", 0.9853, 0.9936, 0.434], ["Ge", 0.248, 0.2931, 0.4358], ["Ge", 0.9821, 0.5031, 0.4257], ["Ge", 0.2643, 0.7695, 0.4346], ["Ge", 0.4772, 0.0026, 0.4212], ["Ge", 0.7831, 0.2818, 0.433], ["Ge", 0.479, 0.4739, 0.4286], ["Ge", 0.763, 0.7932, 0.4353], ["Ge", 0.3534, 0.1441, 0.3853], ["Ge", 0.3691, 0.6252, 0.3902], ["Ge", 0.8737, 0.1292, 0.3899], ["Ge", 0.8559, 0.6367, 0.3894], ["Si", 0.1242, 0.3903, 0.3866], ["Si", 0.1305, 0.8869, 0.3916], ["Si", 0.6323, 0.3779, 0.3895], ["Si", 0.6279, 0.8886, 0.3875], ["Si", 0.2496, 0.0013, 0.3451], ["Si", 0.2508, 0.5032, 0.3449], ["Si", 0.7525, 0.0047, 0.3453], ["Si", 0.747, 0.5024, 0.3458], ["Ge", 0.0048, 0.2528, 0.3466], ["Ge", 0.0019, 0.7559, 0.3488], ["Ge", 0.5053, 0.2512, 0.3463], ["Ge", 0.5041, 0.7514, 0.3475], ["Ge", 0.1264, 0.1236, 0.3028], ["Ge", 0.3736, 0.3764, 0.3028], ["Ge", 0.1264, 0.6236, 0.3028], ["Ge", 0.3736, 0.8764, 0.3028], ["Ge", 0.6264, 0.1236, 0.3028], ["Ge", 0.8736, 0.3764, 0.3028], ["Ge", 0.6264, 0.6236, 0.3028], ["Ge", 0.8736, 0.8764, 0.3028], ["Ge", 0.0014, 0.9986, 0.2586], ["Ge", 0.2486, 0.2514, 0.2586], ["Ge", 0.0014, 0.4986, 0.2586], ["Ge", 0.2486, 0.7514, 0.2586], ["Ge", 0.5014, 0.9986, 0.2586], ["Ge", 0.7486, 0.2514, 0.2586], ["Ge", 0.5014, 0.4986, 0.2586], ["Ge", 0.7486, 0.7514, 0.2586], ["Ge", 0.3736, 0.1236, 0.2153], ["Ge", 0.3736, 0.6236, 0.2153], ["Ge", 0.8736, 0.1236, 0.2153], ["Ge", 0.8736, 0.6236, 0.2153], ["Si", 0.1264, 0.3764, 0.2153], ["Si", 0.1264, 0.8764, 0.2153], ["Si", 0.6264, 0.3764, 0.2153], ["Si", 0.6264, 0.8764, 0.2153], ["Si", 0.2486, 0.9986, 0.173], ["Si", 0.2486, 0.4986, 0.173], ["Si", 0.7486, 0.9986, 0.173], ["Si", 0.7486, 0.4986, 0.173], ["Ge", 0.0014, 0.2514, 0.173], ["Ge", 0.0014, 0.7514, 0.173], ["Ge", 0.5014, 0.2514, 0.173], ["Ge", 0.5014, 0.7514, 0.173], ["Ge", 0.1264, 0.1236, 0.1298], ["Ge", 0.3736, 0.3764, 0.1298], ["Ge", 0.1264, 0.6236, 0.1298], ["Ge", 0.3736, 0.8764, 0.1298], ["Ge", 0.6264, 0.1236, 0.1298], ["Ge", 0.8736, 0.3764, 0.1298], ["Ge", 0.6264, 0.6236, 0.1298], ["Ge", 0.8736, 0.8764, 0.1298], ["Ge", 0.0022, 0.9973, 0.0855], ["Ge", 0.2489, 0.2522, 0.0859], ["Ge", 0.0007, 0.5013, 0.0865], ["Ge", 0.2568, 0.7391, 0.0853], ["Ge", 0.4998, 0.0055, 0.0856], ["Ge", 0.749, 0.2446, 0.0831], ["Ge", 0.5029, 0.4963, 0.0819], ["Ge", 0.7443, 0.7505, 0.0873], ["Ge", 0.3637, 0.1199, 0.0411], ["Ge", 0.3752, 0.6167, 0.0344], ["Ge", 0.8766, 0.1155, 0.0385], ["Ge", 0.8556, 0.611, 0.0453], ["Si", 0.1357, 0.3879, 0.0442], ["Si", 0.1264, 0.8621, 0.0469], ["Si", 0.623, 0.3651, 0.0374], ["Si", 0.6308, 0.884, 0.0451], ["Si", 0.261, 0.9634, 0.0058], ["Si", 0.2634, 0.473, 0.9918], ["Si", 0.778, 0.9591, 0.9995], ["Si", 0.7738, 0.4624, 0.9992], ["Ge", 0.9998, 0.2716, 0.0061], ["Ge", 0.9762, 0.7507, 0.0095], ["Ge", 0.4672, 0.2595, 0.9946], ["Ge", 0.4915, 0.7834, 0.002], ["O", 0.7164, 0.9913, 0.9545], ["O", 0.8993, 0.8654, 0.4462], ["O", 0.0769, 0.9841, 0.891], ["O", 0.8771, 0.86, 0.9888], ["O", 0.5223, 0.5317, 0.4782], ["O", 0.7309, 0.5051, 0.9535], ["O", 0.0064, 0.6623, 0.965], ["O", 0.7373, 0.1838, 0.6537], ["O", 0.9595, 0.8727, 0.8281], ["O", 0.4861, 0.9716, 0.6623], ["O", 0.8861, 0.3755, 0.9918], ["O", 0.1205, 0.5198, 0.5451], ["Ta", 0.096, 0.6065, 0.7604], ["O", 0.5541, 0.3057, 0.7016], ["O", 0.8259, 0.6561, 0.7067], ["O", 0.3502, 0.1795, 0.6681], ["O", 0.132, 0.7738, 0.5577], ["Ta", 0.1026, 0.8749, 0.688], ["O", 0.1763, 0.0175, 0.9697], ["O", 0.9291, 0.2218, 0.7196], ["Ta", 0.1813, 0.0947, 0.511], ["O", 0.8068, 0.9925, 0.5245], ["O", 0.3841, 0.412, 0.6518], ["Ta", 0.8739, 0.0675, 0.7376], ["O", 0.94, 0.0906, 0.7884], ["O", 0.5356, 0.748, 0.8715], ["O", 0.0467, 0.2338, 0.5351], ["Ta", 0.3811, 0.7076, 0.6437], ["Ta", 0.9929, 0.3523, 0.8544], ["Ta", 0.7835, 0.1119, 0.913], ["O", 0.909, 0.0544, 0.5993], ["Ta", 0.3299, 0.0182, 0.6588], ["Ta", 0.6121, 0.8684, 0.906], ["O", 0.3953, 0.3494, 0.4459], ["O", 0.0651, 0.8581, 0.6337], ["Al", 0.2443, 0.4662, 0.8383], ["O", 0.2083, 0.1483, 0.4564], ["O", 0.4059, 0.4579, 0.7398], ["O", 0.3403, 0.2143, 0.7545], ["O", 0.008, 0.6841, 0.882], ["O", 0.493, 0.1891, 0.9448], ["Ta", 0.7208, 0.7764, 0.7293], ["O", 0.44, 0.9358, 0.9087], ["O", 0.7716, 0.7239, 0.7946], ["O", 0.1868, 0.3717, 0.4818], ["O", 0.2834, 0.6822, 0.7546], ["O", 0.3475, 0.5546, 0.8648], ["O", 0.0055, 0.342, 0.7983], ["Ta", 0.3793, 0.3231, 0.7013], ["O", 0.2152, 0.7226, 0.4831], ["O", 0.5124, 0.0458, 0.4716], ["O", 0.2835, 0.9675, 0.5144], ["Ta", 0.7171, 0.2751, 0.7033], ["O", 0.0807, 0.0122, 0.5548], ["O", 0.8952, 0.3861, 0.4465], ["Ta", 0.6859, 0.8792, 0.5367], ["Ta", 0.4316, 0.6201, 0.7469], ["O", 0.3921, 0.8674, 0.4476], ["O", 0.1179, 0.4671, 0.8699], ["O", 0.2785, 0.5978, 0.6195], ["O", 0.7966, 0.4444, 0.5408], ["O", 0.2824, 0.8202, 0.6675], ["O", 0.8409, 0.5834, 0.6191], ["Ta", 0.9284, 0.0996, 0.5447], ["O", 0.5789, 0.3266, 0.5325], ["Ta", 0.4406, 0.0957, 0.899], ["O", 0.9956, 0.6506, 0.8011], ["Ta", 0.5052, 0.59, 0.8567], ["O", 0.774, 0.3676, 0.7494], ["O", 0.2754, 0.3154, 0.834], ["O", 0.8264, 0.3519, 0.8533], ["O", 0.5033, 0.7776, 0.6152], ["O", 0.7904, 0.5863, 0.8675], ["O", 0.0499, 0.2076, 0.8734], ["O", 0.5881, 0.462, 0.8815], ["Ta", 0.9031, 0.5414, 0.6724], ["O", 0.211, 1.0, 0.7016], ["O", 0.0141, 0.051, 0.4848], ["O", 0.2632, 0.9833, 0.6081], ["Ta", 0.0827, 0.6595, 0.5185], ["O", 0.2758, 0.2086, 0.5372], ["Al", 0.1382, 0.9018, 0.5876], ["Ta", 0.5034, 0.4693, 0.5316], ["O", 0.4309, 0.1206, 0.8397], ["O", 0.9365, 0.4508, 0.9116], ["O", 0.6826, 0.8328, 0.6771], ["O", 0.8239, 0.4023, 0.6735], ["O", 0.1708, 0.3447, 0.6019], ["O", 0.0628, 0.5317, 0.6542], ["O", 0.1982, 0.5243, 0.9508], ["Ta", 0.1131, 0.1136, 0.9272], ["O", 0.7168, 0.1312, 0.7344], ["O", 0.0869, 0.2532, 0.96], ["O", 0.346, 0.4386, 0.5466], ["O", 0.6702, 0.9805, 0.598], ["O", 0.9718, 0.969, 0.7028], ["O", 0.7888, 0.2031, 0.5645], ["Ta", 0.7864, 0.5949, 0.565], ["O", 0.6042, 0.5643, 0.5632], ["O", 0.579, 0.7817, 0.9543], ["O", 0.7866, 0.9159, 0.749], ["O", 0.9288, 0.0991, 0.9401], ["Al", 0.4262, 0.9391, 0.4975], ["Al", 0.9289, 0.3542, 0.7504], ["Ta", 0.3002, 0.1745, 0.8074], ["O", 0.3685, 0.8804, 0.9886], ["O", 0.5661, 0.7358, 0.7465], ["Al", 0.5983, 0.8915, 0.636], ["O", 0.8565, 0.0777, 0.8631], ["O", 0.1679, 0.0731, 0.8143], ["O", 0.7273, 0.7595, 0.5722], ["Al", 0.7337, 0.3054, 0.5286], ["O", 0.2091, 0.374, 0.6955], ["O", 0.5088, 0.5789, 0.8013], ["Ta", 0.8625, 0.7277, 0.8403], ["Ta", 0.1863, 0.358, 0.5388], ["O", 0.1953, 0.5076, 0.7906], ["O", 0.0786, 0.7351, 0.7196], ["O", 0.521, 0.8862, 0.5347], ["Ta", 0.2128, 0.4479, 0.6424], ["O", 0.0313, 0.5897, 0.4669], ["O", 0.6238, 0.0418, 0.8894], ["O", 0.7578, 0.8242, 0.8801], ["O", 0.4507, 0.6324, 0.6875], ["O", 0.7029, 0.7894, 0.4866], ["Al", 0.7626, 0.1074, 0.6089], ["Ta", 0.0513, 0.5723, 0.9194], ["Ta", 0.008, 0.025, 0.8391], ["O", 0.7602, 0.2297, 0.483], ["O", 0.7416, 0.2714, 0.9196], ["Ta", 0.7528, 0.4434, 0.8979], ["O", 0.915, 0.6624, 0.5356], ["O", 0.2763, 0.1343, 0.9062], ["O", 0.995, 0.4926, 0.7317], ["O", 0.3634, 0.3744, 0.9793]]}, "definitions": "The barrier for holes is the channel's valence edge less the insulator's, and that for electrons is the insulator's conduction edge less the channel's. By our own rule, the glass's valence edge passes over one filled level for every 20 anions, which in oxides usually puts it 0.2 to 0.7 eV under the highest, and with nitrogen can put it further. Its conduction edge passes over up to as many empty levels that are spread over fewer than ten atoms.", "run_times": ["r²SCAN and HSE06 on the channel's crystal in our DFT code (8 atoms): 227 s on 16 vCPUs (AMD EPYC).", "melt, quench and vibrations of the glass with PET-MAD, 6 runs (99 atoms): 953 to 1,958 s each on 4 vCPUs (AMD EPYC, Intel Xeon).", "r²SCAN relaxation of the glass in our DFT code, 6 runs (99 atoms): 158 to 726 s each on 16 vCPUs (AMD EPYC, Intel Xeon).", "levels of the glass in our DFT code, once with HSE06 and twice with dielectric-dependent PBE0, 6 runs (99 atoms): 234 to 569 s each on 16 vCPUs (AMD EPYC, Intel Xeon).", "melt and quench of the insulator on the channel with PET-MAD, 10 runs (223 atoms): 582 to 955 s each on 16 vCPUs (Intel Xeon).", "r²SCAN relaxation of the stack in our DFT code, 10 runs (223 atoms): 179 to 916 s each on 16 vCPUs (AMD EPYC, Intel Xeon)."]}